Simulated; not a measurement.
{"formula": "GdAlO3", "space_group": "Pnma", "property": "the electronic and static permittivities, Born charges and optical vibrations at Γ", "method": {"name": "the dielectric response, starting from the crystal as relaxed in BLYP", "program": "our DFT code", "run_in": "BLYP", "as_run": ["Our DFT code calculated the response to a field and the vibrations at Γ by perturbation theory in BLYP, for the relaxed crystal, in its magnetic order."], "by_quantity": ["birefringence: BLYP, of the electrons alone, at long wavelengths; in size", "refractive index: BLYP, of the electrons alone, at long wavelengths"], "in_general": "Perturbation theory gives the electronic permittivity and, except in most magnets, the Born charges. Where it can't take the ground state's functional, another stands in. Harmonic vibrations give the ions' part. Against measurements, r²SCAN's electronic permittivity was typically 5% off (HSE06's 2%), at worst 31% high or 66% low, and the top frequency 3%. Across 120 crystals, r²SCAN's static permittivity was typically 4% off below 20, and 21% above. Our DFT code gives the electrons' response and force constants. A repeat uses VASP. Our own scripts take slopes where runs give only forces or Berry phases, impose symmetry and sum rules, find the modes, and apply Gonze and Lee's formulas."}, "notes": ["Our DFT code calculated the response to a field and the vibrations at Γ by perturbation theory in BLYP, for the relaxed crystal, in its magnetic order."], "values": {"electronic_permittivity": 4.41, "static_permittivity": 22.6, "refractive_index": 2.099, "birefringence": 0.03, "lowest_optical_vibration_at_Γ_in_cm⁻¹": 89, "highest_vibration_at_Γ_without_the_longitudinal_shift_in_cm⁻¹": 679, "highest_vibration_at_Γ_with_the_longitudinal_shift_in_cm⁻¹": 679}, "structure": {"cell": {"a": 5.432, "b": 7.571, "c": 5.325}, "sites": [["Gd", "4c", 0.0461, 0.25, 0.4897], ["Al", "4a", 0, 0, 0], ["O", "4c", 0.4804, 0.25, 0.5791], ["O", "8d", 0.2109, 0.542, 0.7115]], "relaxed_in": "BLYP", "starting_structure": "a measured one from the Crystallography Open Database"}, "notes_on_the_results": {"notes": ["Electronic permittivity ε∞, with the ions held: 4.41 along a, 4.34 along b and 4.47 along c, with a mean of 4.41. Well below the gap and above the vibrations, the mean gives a refractive index of 2.099, and the birefringence is 0.030.", "Born charges in e, as means over directions: Gd +4.08, Al +3.04, O1 −2.38 (principal values −2.67, −2.39 and −2.08), O2 −2.37.", "Static permittivity, with the ions free and the cell held: 22.3 along a, 22.1 along b and 23.3 along c, with a mean of 22.6. Of the 18.1 that the ions add to the mean, 4.07 comes from the vibration at 188 cm⁻¹ (kinetic energy 54% O, 31% Gd and 16% Al), 4.00 from that at 181 cm⁻¹ (57% O, 29% Gd and 14% Al) and 3.64 from that at 194 cm⁻¹ (50% O, 33% Gd and 17% Al). The lowest vibration that adds 0.1 or more is at 115 cm⁻¹ (89% Gd), and adds 0.20. The polar vibrations' mean frequency, weighted by what each adds and taken over inverse squares, is 213 cm⁻¹.", "Optical vibrations at Γ, without the longitudinal shift, run from 89 to 679 cm⁻¹, and number 57. The lowest one's kinetic energy is 96% Gd, and the highest one's 100% O. With the field that a long polar wave brings, the polar vibrations reach 674 cm⁻¹ at most, so the highest frequency is still the 679 of one that isn't polar."]}, "run_times": {"this_calculation": ["Our DFT code, BLYP DFPT Γ-point phonons, permittivity and Born charges with their ground state (20 atoms, 36 k-points, 144-point k-mesh for the field's response in a reduced basis, spin-polarised): 14 min on 16 vCPUs (Intel Xeon)."]}}